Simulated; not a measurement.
{"film": "amorphous Ga–Zn oxide (Ga:Zn = 1:1)", "defect": "an oxygen vacancy", "method": "Plane-wave PAW DFT in VASP 6.6.1, with the potentials In_d, Ga_d_GW, Zn, O and H, at 450 eV, in a periodic amorphous cell of about 72 metal atoms, made self-consistent at the one k-point (¼, ¼, ¼). Each run begins with a rough one in PBEsol, which in a charged cell gives a BRMIX warning, as it starts from neutral atoms. Every run is a single point at a structure that r²SCAN relaxed in our DFT code, in a cell that a learned potential had quenched. A defect's structure is a minimum from a search about one site. It needn't be the lowest there, nor its charge the stable one. The cell has one defect for about 100 O, and a uniform background cancels any charge. Its O are matched to the perfect film's by the least movement, which also names any vacant site, and a distance from the defect is from the nearest of that site and its H. r²SCAN and LAK are meta-GGAs, and HSE06 is a screened hybrid. A quadrupole coupling, as NMR sees it, is C_Q = eQV_zz/h, where V_zz is the largest principal value in size of the electric field gradient at the nucleus, with the atoms at rest and no spin. η is that tensor's asymmetry, from 0 to 1, and near 1 the sign of C_Q means little. Q is 2.85783 for ²H, −25.58 for ¹⁷O, 772 for ¹¹⁵In, 107 for ⁷¹Ga and 122 for ⁶⁷Zn, in mb (Pyykkö, Mol. Phys. 116, 1328, 2018), the last good to 8%. The cores are frozen, so their polarisation is left out. The atoms described are any H, any hydroxyl's O, the nearest metal to any H on metal and, where electrons are trapped, the nearby metal or pair of metals whose spheres gain most s electrons in r²SCAN. Beside an H, those must also match the metals that hold the electrons in our DFT code. If that leaves no O or no metal, the most changed one is added, which is that within 4 Å whose 1s level the defect moves most, up or down. In, Ga and Zn count as bonded to O within 2.65, 2.35 and 2.5 Å, and to H within 2.45, 2.2 and 2.25, and H to O within 1.3.", "film's_making": "The film is modelled by 8 cubic, periodic and stoichiometric cells of 162 atoms, with no surface and no hydrogen of their own. A learned potential cooled each from a melt, at 10 K/ps from 1,900 to 700 K, at no pressure. r²SCAN relaxed the cells to zero pressure, though a cube keeps a shear stress of about 1 GPa, and aged them: it put a vacancy (neutral, and +2) or a proton at each O, or a hydride beside each metal atom, relaxed, undid that and relaxed again, and kept any form that was over 0.04 eV lower with no O–O or metal–metal bond. A wider search can still find lower ones. A sputtered or ALD film isn't made so, and its structure may differ.", "known_errors": "Against PySCF's r²SCAN with all electrons in 11 small molecules, the gradients at In, Ga and Zn were on average 10 to 12% too small with the usual potentials, and 2 to 4% with semicore ones, which free the next s and p shells. With either they were about 4% too small at O, and 3% too large at H. In four cells of amorphous InGaZnO₄, semicore potentials raised In's by 10%, Ga's by 9% and Zn's by 4%. No value here is corrected for that. In five defects' cells with the usual potentials, a cutoff of 600 eV or four k-points moved an element's in r²SCAN by under 1% on average. No larger cell was tried, and no second code has repeated a film.", "lab_check": "Against seven measured couplings of Zn, Ga and O in crystalline oxides and hydroxides, r²SCAN's median miss was 20%, which misses our bar of 15%, LAK's 20% and HSE06's 18%. r²SCAN's were 20 to 26% too small at three Ga, 43% at the one Zn, and up to 17% too large at three O. With semicore potentials, which we tried afterwards, its median miss was 18%. We found none at In or H, or in a film.", "series": "Quadrupole couplings: oxygen vacancies in amorphous Ga–Zn oxide (Ga:Zn = 1:1)", "cell": {"name": "cell 2, site 98", "atoms_with_no_defect": "Ga36 Zn36 O90", "side_Å": 12.53, "film's_density_g/cm³": 5.17}, "charge": "+2", "metals_about_the_vacant_site_in_the_perfect_film": "GaZn3", "atoms_within_4_Å_of_the_defect_or_described_below,_by_their_numbers_in_this_cell,_xyz_in_Å": "the vacant site: 0.00 0.00 0.00; Ga 6: -0.12 -2.48 0.01; Zn 47: 2.15 -0.49 -1.41; O 150: -1.70 -1.92 -0.65; Zn 60: 1.16 2.37 0.29; Zn 44: -1.26 -0.84 -2.33; O 112: 2.62 -0.82 0.48; O 141: 2.19 1.51 -1.11; O 75: 0.63 -0.74 -2.73; O 85: -2.56 -0.60 1.86; O 157: 0.20 -2.79 1.72; O 83: -2.50 2.16 0.17; O 149: -0.28 2.45 -2.41; O 136: 1.07 -3.05 -1.24; O 84: 2.43 1.95 1.67; Ga 35: 2.95 0.23 1.97; Zn 63: 0.23 -1.77 3.32; O 146: -0.02 3.73 0.62; Ga 13: -3.35 1.03 1.43; O 76: -2.75 0.39 -2.60; Ga 30: 1.53 2.49 -2.55; Zn 51: -1.19 1.11 3.62", "about_this_form": ["The perfect film here is a lower form of the cell, to which the search for this defect led.", "The film doesn't go back once this defect is undone, so its changes include a lasting rearrangement."], "nuclei": [{"nucleus": "¹⁷O of atom 85", "is": "the most changed O within 4 Å", "neighbours_(and_how_many_O_each_metal_has)": "Ga at 1.86 Å (5 O), Zn at 1.93 Å (4 O), Zn at 1.95 Å (5 O)", "from_the_defect_Å": 3.22, "in_the_perfect_film": "Ga at 1.90 Å (4 O), Ga at 1.97 Å (5 O), Zn at 2.01 Å (4 O), Zn at 2.12 Å (5 O)", "moved_from_there_Å": 0.19, "in_the_perfect_film_in_r²SCAN": {"C_Q_MHz": 3.43, "η": 0.83}, "C_Q_MHz": {"r²SCAN": -2.81, "LAK": -2.73, "HSE06": -2.92}, "η": {"r²SCAN": 0.41, "LAK": 0.34, "HSE06": 0.4}}, {"nucleus": "⁷¹Ga of atom 6", "is": "the most changed metal within 4 Å", "neighbours": "O at 1.77, 1.80 and 1.81 Å; nearest metal Zn at 2.93 Å", "from_the_defect_Å": 2.48, "in_the_perfect_film": "O at 1.82, 1.86, 1.87 and 1.90 Å; nearest metal Zn at 2.76 Å", "moved_from_there_Å": 1.6, "in_the_perfect_film_in_r²SCAN": {"C_Q_MHz": -15.9, "η": 0.78}, "C_Q_MHz": {"r²SCAN": 59.2, "LAK": 59.5, "HSE06": 61.8}, "η": {"r²SCAN": 0.19, "LAK": 0.19, "HSE06": 0.2}}], "other_atoms_within_4_Å": {"columns": "the atom (and its neighbours), its distance from the defect in Å, C_Q in MHz in the perfect film in r²SCAN, the same here in r²SCAN, LAK and HSE06, and η here in r²SCAN", "rows": ["Zn 47 (4 O) 2.62 -18.5 -19.6 -20.0 -20.5 0.29", "O 150 (Ga2Zn2) 2.64 3.92 -4.60 -4.39 -4.74 0.87", "Zn 60 (3 O, was 4 O) 2.65 21.1 52.0 52.7 52.5 0.55", "Zn 44 (4 O) 2.78 21.8 21.9 22.6 22.6 0.78", "O 112 (GaZn2) 2.78 5.08 -5.12 -4.88 -5.30 0.98", "O 141 (GaZn3) 2.88 2.23 -1.50 -1.44 -1.54 0.82", "O 75 (Zn4) 2.89 3.34 2.66 2.58 2.68 0.72", "O 157 (GaZn2) 3.28 5.62 5.50 5.10 5.69 0.80", "O 83 (Ga2Zn) 3.30 -4.55 -4.57 -4.30 -4.75 0.98", "O 149 (GaZn2) 3.45 3.31 -3.84 -3.58 -4.01 0.95", "O 136 (Ga2Zn, was GaZn2) 3.46 4.54 -4.78 -4.61 -4.94 0.51", "O 84 (Ga2Zn) 3.54 5.17 5.03 4.75 5.19 0.65", "Ga 35 (4 O) 3.55 26.0 24.1 24.2 25.0 0.27", "Zn 63 (4 O) 3.77 -20.5 -31.8 -32.1 -33.3 0.44", "O 146 (GaZn2) 3.78 5.07 5.04 4.63 5.26 0.69", "Ga 13 (5 O) 3.78 16.0 13.1 13.1 13.6 0.53", "O 76 (GaZn3) 3.80 -3.99 4.22 4.01 4.32 0.87", "Ga 30 (4 O) 3.88 14.7 19.2 19.2 19.8 0.05", "Zn 51 (3 O) 3.97 55.5 53.8 54.8 54.4 0.38"]}, "run_times": ["r²SCAN ground state, with core levels and field gradients, in VASP, 2 runs (161 to 162 atoms): 366 to 987 s each on 16 vCPUs (AMD EPYC, Intel Xeon).", "LAK ground state, with core levels and field gradients, in VASP (161 atoms): 709 s on 16 vCPUs (AMD EPYC).", "HSE06 ground state, with core levels and field gradients, in VASP (161 atoms): 3,025 s on 16 vCPUs (AMD EPYC)."]}